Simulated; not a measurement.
{"formula": "EuCuGa2", "space_group": "Cmcm", "property": "magnetic ground state among collinear orders", "method": {"name": "r²SCAN", "program": "dft", "known_error": "On compounds whose moments are Eu's in our tests, it told rightly whether a magnet has a net moment or is an antiferromagnet in 40 of 65, gave a net moment to 25 of the 51 antiferromagnets, and gave moments to all 6 that have no magnetic order. Its competing phases and elements may have used any of our builds. Put on one zero, their energies agreed within 0.13 meV per atom in nine of ten, but about one magnetic run in fifty ended in another state."}, "notes": ["The moments are spins alone, and a site's is that within a sphere whose radius is about 0.4 of its atom's shortest bond.", "r²SCAN puts Eu's filled 4f levels too high, which narrows the gap of a compound of divalent Eu or closes it, and its volume can be 5% too small.", "r²SCAN can choose the wrong magnetic order in a metal."], "caution": "Some of these results are doubtful; see the notes after them.", "values": {"magnetic_order": "antiferromagnetic", "kind_of_order_is_decided_in_this_method": true, "net_moment_μB_per_formula_unit": 0.0, "site_moments_μB": {"Eu": [6.81, -6.81]}, "list_of_orders": [{"order": "the ground state's order (spins opposed in none of the Eu–Eu pairs at 3.65 Å, all at 4.08 Å, half at 5.92 Å and half at 5.96 Å)", "energy_meV_per_magnetic_atom": -5.2}, {"order": "parallel spins", "energy_meV_per_magnetic_atom": 0}, {"order": "spins opposed in half of the Eu–Eu pairs at 3.65 Å, all at 4.08 Å, half at 5.92 Å and half at 5.96 Å", "energy_meV_per_magnetic_atom": 3.2}, {"order": "spins opposed in none of the Eu–Eu pairs at 3.65 Å, none at 4.08 Å, all at 5.92 Å and all at 5.96 Å", "energy_meV_per_magnetic_atom": 7.8}, {"order": "spins opposed in all of the Eu–Eu pairs at 3.65 Å, none at 4.08 Å, none at 5.92 Å and all at 5.96 Å", "energy_meV_per_magnetic_atom": 9.5}]}, "structure": {"cell": {"a": 4.063, "b": 11.243, "c": 6.879}, "sites": [["Eu", "4c", 0, 0.0541, 0.25], ["Cu", "4c", 0, 0.7776, 0.25], ["Ga", "8f", 0, 0.3358, 0.0589]], "relaxed_in": "r²SCAN", "starting_structure": "a calculated one from the Alexandria database"}, "ground_state": {"method": "r²SCAN", "program": "dft", "energy_above_hull_meV_per_atom": 24}, "notes_on_the_results": {"notes": ["By their coarse meshes of k-points, the list's energies can be several meV off.", "Spins are parallel out to 3.65 Å, and opposed in all of the Eu–Eu pairs at 4.06 Å and in all at 5.46 Å. The spins form alternating (110) layers, 3.8 Å apart.", "This is the lowest state found from nine collinear starts. The list's distances and energies, per Eu, are from rougher runs with fewer k-points, on the structure relaxed from parallel spins. With the two compared states relaxed and with the full k-points, this state lies 6.4 meV per Eu below parallel spins. The list leaves out further states, from +7.8 up."]}}